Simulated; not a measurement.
{"formula": "NiTiMoO6", "space_group": "P4_2nm", "property": "effective masses", "method": {"name": "r²SCAN+U without spin–orbit coupling or phonons, as the bare bands' conductivity masses, averaged over each edge's carriers at 300 K", "program": "The DFT code and BoltzTraP2 26.3.1", "known_error": "We have no test on magnets, whose masses depend strongly on the functional and the U."}, "notes": ["A carrier's mass is the harmonic mean over directions.", "The distance to the next band is the least at one k-point, among the states within 0.1 eV of the edge.", "The masses are averaged over magnetic domains.", "The moments are held in their order, which a real crystal may have lost at 300 K. Another order, even of nearly the same energy, can halve or double a heavy mass.", "These masses can depend strongly on the U, and with the same U two codes differed by a quarter in one of our tests. Real carriers in such a crystal may hop as small polarons, which are left out.", "The remaining notes are on the crystal's structure and ground state.", "In our tests on oxides of divalent Mn or Ni, the gap in r²SCAN with a U was mostly too narrow, by up to 1.8 eV.", "r²SCAN+U can choose the wrong magnetic order, or give one to a crystal that really has none."], "values": {"electron_mass_mₑ": 2.2, "electron_masses_by_direction_mₑ": {"in the ab plane": 3.2, "along c": 1.4}, "electron_density_of_states_mass_mₑ": 3.0, "effective_density_of_conduction_states_at_300_K_per_cm3": 1.3e+20, "distance_to_the_next_conduction_band_of_its_spin_eV": 0.03, "hole_mass_mₑ": 2.3, "hole_masses_by_direction_mₑ": {"in the ab plane": 2.1, "along c": 2.8}, "hole_density_of_states_mass_mₑ": 2.1, "effective_density_of_valence_states_at_300_K_per_cm3": 7.9e+19, "distance_to_the_next_valence_band_of_its_spin_eV": 0.07}, "structure": {"cell": {"a": 4.645, "c": 8.86}, "sites": [["Ni", "2a", 0, 0, 0], ["Ti", "2a", 0, 0, 0.3286], ["Mo", "2a", 0, 0, 0.6661], ["O", "4c", 0.189, 0.189, 0.5027], ["O", "4c", 0.2018, 0.2018, 0.82], ["O", "4c", 0.2061, 0.2061, 0.1729]], "relaxed_in": "r²SCAN+U (U = 2.4 eV on Ni, 1.4 eV on Ti and 2.7 eV on Mo)", "starting_structure": "a calculated one from the Alexandria database"}, "ground_state": {"method": "r²SCAN+U", "program": "dft", "energy_above_hull_meV_per_atom": 57, "magnetic_order": "antiferromagnetic"}, "notes_on_the_results": {"notes": ["The magnetic cell is twice as large as the crystal's primitive cell. That folds the bands, so the next band can be the same one, brought from another wavevector."]}, "run_times": {"this_property": ["r²SCAN+U single point with band energies, 8 runs (36 atoms, 96 k-points, spin-polarised): from 72 s (bands at 12 k-points) to 4.9 min (bands at 283 k-points) on 16 vCPUs (AMD EPYC), summing to 26 min.", "BoltzTraP2, band interpolation and Boltzmann transport (36 atoms, 24 bands, 573 irreducible k-points): 59 s on 4 vCPUs (AMD EPYC).", "Together these used 6.9 vCPU-hours."]}}